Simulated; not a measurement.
{"what": "Modifying a surface, as before an etch: added HCl, on bare Si₀.₅Ge₀.₅(100), with buckled dimers (p(2×2))", "coverage": "1 HCl molecule in the cell, which is 0.8 per nm², or 1/8 for each (1×1) cell of the unreconstructed face", "series": "The coverage changes, through 1, 2, 4, 6 and 8 in the cell.", "method": "Plane-wave PAW DFT in our DFT code, with a smooth cutoff centred on 570 eV, a Γ-centred 3×3 mesh, a dipole correction, and Gaussian smearing of 0.02 eV, extrapolated to zero. Slabs and gases were relaxed in r²SCAN+rVV10. RPBE, rev-vdW-DF2 and HSE06 are single points on the r²SCAN+rVV10 structures and lattice, and of those only rev-vdW-DF2 has dispersion. The cell keeps the untreated lattice, so a modified layer can be strained. Energies have no zero-point, thermal or spin–orbit terms, and none is a barrier. Each slab's energy had a search for lower electronic states, spin-polarised ones included (a lighter one in HSE06). Each gas is the lowest of a few shapes, in each functional's own lowest spin, which needn't be the measured ground state.", "starting_surface": "Ge₂₈H₁₆Si₂₈, over 122.5 Å². The slab was cut from the bulk crystal, with 7 atomic layers and an H-capped back. The lowest 2 layers and their H are held. The alloy is one random arrangement, with each layer half Ge and every dimer Si–Ge, whereas Ge gathers at a real face.", "search": "Basin hopping with short anneals, on the learned potentials PET-MAD-XS and PET-MAD-S (1.6), which have no spin, tried 4,351 structures, with the added atoms on the surface, in its bonds and beneath it. The lowest structures with other added elements were also tried here, first on a learned potential. The surface's own atoms could move, but none was added or lost. A structure didn't count if a molecule had come off (but for a hydride that hydrogen bonds hold), if two like added atoms had bonded, if one lay among the held atoms, or if it stood over 6 Å above the starting top. Nor did a plain overlayer beneath which Si and Ge had changed places, though in r²SCAN+rVV10 two such exchanges together lowered the bare face's mean reaction energies with H, F, Cl and Br by 1 to 14% (0.06 to 0.77 eV a cell). DFT calculated 14 of them and relaxed 14, with PET-MAD-S choosing the optimiser's steps. The lowest in this cell needn't be the real surface's form, nor one that it can reach.", "known_errors": "This kind's check against measurements passed for structures, and missed for energies and levels. In r²SCAN+rVV10, 25 bond lengths of adatoms on metals, Si and Ge were off by a mean 1.3% (0.03 Å), and the commonest site was right in all 30 layers, though for I on Ni(100) the lowest structure was a rebuilt one, and not the measured overlayer. It overbound H, O, Cl and I on metals by a mean 12% of the bond to the free atom (0.41 eV in 14 cases, against a mark of 8%), and by 28% in the four with a halogen. On those 14, rev-vdW-DF2 erred by 12% and RPBE by 5%. They take the lowest calculated coverage, which can be below the measured one. In r²SCAN+rVV10, eight changes of a work function, ionisation energy or electron affinity were off by a mean 38% (0.51 eV, against a mark of 25%), and 11 of 12 measured signs were right. The largest error was 87% (2.6 eV), for O on diamond, where the search found a rebuilt layer that the real surface needn't have. No binding energy was checked on a semiconductor. Against nine measured enthalpies of reactions among main-group gases, the bare electronic energies were off by a mean 2% (0.16 eV) in r²SCAN+rVV10, 8% in RPBE, 5% in rev-vdW-DF2 and 2% in HSE06. Against four of tungsten's fluorides, which also lack spin–orbit coupling, r²SCAN+rVV10 overbound by a mean 7% (0.9 eV). Removal energies haven't been checked against measurements, and aren't etch rates. They can jump by several eV between coverages, with how well the hole heals. Of about 1,600 whose remaining atoms another calculation also reached, a fifth were over 10% lower with the rest in its lowest known form. RPBE's removal energies can be far below the others'. In one test each on Si, TiN and HfO₂, relaxing the slabs in RPBE at its own volume raised them by 1, 5 and 19% (up to 0.65 eV), which closed under a fifth of that difference. A second search, twice as hard and from another seed, ended over 0.05 eV a cell above or below the first in 3 of 78 plain overlayers, and in 33 of 76 rebuilt layers. Those 33 differed by a median 3% of the mean reaction energy (0.04 eV), and four by over 10%. On the same structures and one k-point, VASP differed from our DFT code by a mean 0.7% in both 173 reaction energies (0.01 eV) and 100 removal energies (0.03 eV).", "lowest_structure_in_r²SCAN+rVV10": "The added atoms lie on the surface, and break none of its back bonds. Still whole: 0 of the 1 HCl.", "reaction_energies_eV (negative is downhill)": [{"reaction": "HCl(g) → HCl(surface, split or whole)", "mean_from_the_starting_surface": {"r²SCAN+rVV10": -2.45, "RPBE": -1.76, "rev-vdW-DF2": -2.09, "HSE06": -2.26}, "methods_on_its_sign": "they agree"}], "taking_off_an_atom": {"about": "The energy to take one atom of the surface into the gas, alone or with ligands from within 5 Å. PET-MAD-S ranked up to 12 unlike atoms that have enough within that reach, mostly with only their own and the nearest others, and DFT relaxed what the easiest of those left behind. That had no further search, so each value is an upper bound on its reaction's energy in this cell. A lone atom was taken from a modified site. Bonds and moves are net changes, since a like atom can drop into the hole. Only these products were tried.", "from_this_surface": [{"leaves_as": "SiCl(g)", "its_unpaired_electrons_in_r²SCAN+rVV10": 1, "energy_eV": {"r²SCAN+rVV10": 5.66, "RPBE": 4.53, "rev-vdW-DF2": 5.01, "HSE06": 5.46}, "methods_on_the_sign": "they agree", "bonds_cut": {"Ge–Si": 3}, "its_ligands": "It had 1 of its 1 ligand already.", "atoms_tried": 1, "largest_move_of_the_rest_Å": 1.62, "with_the_rest_in_its_lowest_known_form": {"about": "Another calculation reached a lower structure of the remaining atoms, by taking SiH off the surface with added H (2 in the cell). Getting there from this one may take several hops, which weren't calculated.", "energy_eV": {"r²SCAN+rVV10": 5.19, "RPBE": 4.13, "rev-vdW-DF2": 4.6, "HSE06": 4.97}}}, {"leaves_as": "GeH(g)", "its_unpaired_electrons_in_r²SCAN+rVV10": 1, "energy_eV": {"r²SCAN+rVV10": 5.63, "RPBE": 4.55, "rev-vdW-DF2": 5.03, "HSE06": 5.43}, "methods_on_the_sign": "they agree", "bonds_cut": {"Ge–Ge": 2, "Ge–Si": 2, "Ge–H": 1}, "net_bonds_gained_by_the_rest": {"Ge–Si": 1}, "its_ligands": "It had none of its 1 ligand, and took 1 from other atoms.", "atoms_tried": 5, "largest_move_of_the_rest_Å": 2.38}], "from_the_starting_surface": [{"leaves_as": "Si(g)", "its_unpaired_electrons_in_r²SCAN+rVV10": 2, "energy_eV": {"r²SCAN+rVV10": 5.72, "RPBE": 4.77, "rev-vdW-DF2": 5.21, "HSE06": 5.53}, "methods_on_the_sign": "they agree", "bonds_cut": {"Ge–Si": 3}, "atoms_tried": 8, "largest_move_of_the_rest_Å": 0.72}, {"leaves_as": "Ge(g)", "its_unpaired_electrons_in_r²SCAN+rVV10": 2, "energy_eV": {"r²SCAN+rVV10": 5.24, "RPBE": 4.19, "rev-vdW-DF2": 4.74, "HSE06": 4.98}, "methods_on_the_sign": "they agree", "bonds_cut": {"Ge–Ge": 3, "Ge–Si": 1}, "net_bonds_gained_by_the_rest": {"Ge–Si": 1}, "atoms_tried": 8, "largest_move_of_the_rest_Å": 2.6}]}, "the_modified_layer": {"about": "All in r²SCAN+rVV10, as means over each group. For the surface's own atoms, two numbers are the values before and after the modification. Bonds are judged by distance. A back bond joins two of the starting surface's atoms, other than H and terminal groups, and counts as broken once it's 25% longer or another atom has gone into it. ICOHP (more negative for a stronger covalent bond, and not a bond energy) and the bond order ICOBI come from our DFT code's own, still provisional projection, and compare only between bonds of the same elements. Bader's charges are left out where their basins are in doubt. Löwdin's depend on the projection, and show only trends.", "added_atoms": [{"atoms": "1 Cl, bonded to 1 Si", "height_over_those_Å": 1.95, "Bader_charge_e": -0.78, "Löwdin_charge_e": -0.23, "Cl–Si": {"length_Å": 2.079, "ICOHP_eV": -6.98, "ICOBI": 0.88}}, {"atoms": "1 H, bonded to 1 Ge", "height_over_those_Å": 1.42, "Bader_charge_e": -0.29, "Löwdin_charge_e": 0.0, "H–Ge": {"length_Å": 1.534, "ICOHP_eV": -6.06, "ICOBI": 0.93}}], "lowest_and_highest_added_atom_over_the_starting_top_Å": [1.01, 1.49], "mean_distance_to_the_nearest_like_added_atom_Å": {"H": 11.07, "Cl": 11.07}, "the_surface's_atoms": [{"atoms": "1 Ge, bonded to 1 H of the added atoms", "rise_Å": -0.36, "Bader_charge_e": [-0.03, 0.12], "change_of_Löwdin_charge_e": 0.21, "back_bonds_an_atom": {"before": 3.0, "kept": 3.0}, "kept_back_bonds": {"to": "Si", "length_Å": [2.468, 2.425], "ICOHP_eV": [-4.84, -5.14], "ICOBI": [0.909, 0.893]}}, {"atoms": "1 Si, bonded to 1 Cl of the added atoms", "rise_Å": 0.42, "Bader_charge_e": [0.21, 0.93], "change_of_Löwdin_charge_e": 0.14, "back_bonds_an_atom": {"before": 3.0, "kept": 3.0}, "kept_back_bonds": {"to": "Ge", "length_Å": [2.392, 2.414], "ICOHP_eV": [-5.56, -5.22], "ICOBI": [0.984, 0.877]}}], "broken_back_bonds_in_the_cell": 0}, "levels_eV": {"about": "The edges are the highest filled and lowest empty levels on the mesh, from the vacuum over the top face. The whole slab's are often states of its untreated back, so the upper half's take only levels with a third or more of their weight above about the starting slab's middle, and can jump by 1 eV or more as a level crosses that share. They are a thin slab's, which may be surface states, and aren't the bulk's ionisation energy or electron affinity.", "edges": {"r²SCAN+rVV10": {"before": {"whole_slab": [-5.28, -4.82], "upper_half": [-5.28, -4.82]}, "after": {"whole_slab": [-5.34, -4.83], "upper_half": [-5.34, -4.83]}}, "HSE06": {"before": {"whole_slab": [-5.42, -4.61], "upper_half": [-5.42, -4.61]}, "after": {"whole_slab": [-5.51, -4.64], "upper_half": [-5.51, -4.64]}}}, "rise_of_the_vacuum_level_over_the_held_atoms'_potential": {"r²SCAN+rVV10": 0.09, "RPBE": 0.12, "rev-vdW-DF2": 0.11, "HSE06": 0.12}}, "other_structures": {"others_that_r²SCAN+rVV10_relaxed_to_within_0.01_to_0.2_eV_a_cell": 5, "some_with_other_sites_or_bonds (which needn't be the next lowest)": [{"r²SCAN+rVV10_energy_above_this_one_eV_a_cell": 0.08, "added_atoms": "1 Cl bonded to 1 Si; 1 H bonded to 1 Si. Broken bonds of the surface's own: 0."}, {"r²SCAN+rVV10_energy_above_this_one_eV_a_cell": 0.75, "added_atoms": "1 Cl bonded to 1 Si; 1 H bonded to 1 Ge and 1 Si. Broken bonds of the surface's own: 1."}]}, "structure": {"about": "Relaxed in r²SCAN+rVV10, in Cartesian Å, and without its 48 deepest atoms.", "cell": [[11.067, 0.0, 0.0], [0.0, 11.067, 0.0], [0.0, 0.0, 29.0]], "added": ["Cl 11.05 5.47 13.03", "H 8.41 8.10 12.55"], "others": ["Ge 7.91 3.25 11.55", "Ge 3.15 2.22 11.54", "Ge 2.38 8.79 11.49", "Ge 8.83 7.72 11.12", "Si 10.59 6.01 11.08", "Si 6.23 4.79 10.67", "Si 4.83 0.66 10.66", "Si 0.75 10.38 10.63", "Ge 4.09 4.00 10.04", "Ge 6.95 1.49 10.02", "Ge 1.36 7.06 9.97", "Si 9.74 9.59 9.91", "Ge 9.59 4.18 9.89", "Si 4.03 9.69 9.88", "Si 1.51 1.37 9.88", "Si 6.99 6.84 9.83", "Si 5.53 8.31 8.64", "Ge 2.72 5.50 8.64", "Ge 8.33 11.06 8.63", "Si 0.03 2.76 8.60", "Ge 5.54 2.77 8.40", "Si 2.77 11.05 8.38", "Ge 0.01 8.30 8.35", "Si 8.31 5.52 8.35"]}, "run_times": ["r²SCAN+rVV10 relaxation of the starting surface in our DFT code, with other functionals' single points (72 atoms): 2,432 s on 16 vCPUs (Intel Xeon).", "r²SCAN+rVV10 relaxations of a gas in our DFT code, with other functionals' single points, 5 runs (1 to 2 atoms): 291 to 582 s each on 8 vCPUs (AMD EPYC).", "relaxations with the treatment undone, on the learned potential PET-MAD-S (1.6): 27 s on 16 vCPUs (Intel Xeon).", "r²SCAN+rVV10 relaxations of the surfaces that products leave behind, in our DFT code, with other functionals' single points, 3 runs (71 to 72 atoms): 4,493 to 16,921 s each on 16 vCPUs (AMD EPYC, Intel Xeon).", "HSE06 single points in our DFT code, from r²SCAN+rVV10's states, 2 runs (71 to 74 atoms): 3,254 to 4,249 s each on 32 vCPUs (AMD EPYC 9755).", "basin hopping on the learned potentials PET-MAD-XS and PET-MAD-S (1.6), 2 runs (74 atoms): 475 to 662 s each on 16 vCPUs (Intel Xeon).", "r²SCAN+rVV10 relaxations of a coverage's candidates in our DFT code, with other functionals' single points, 2 runs (74 atoms): 591 to 5,936 s each on 16 vCPUs (AMD EPYC, Intel Xeon 6975P-C).", "relaxations with a learned potential, and not DFT (74 atoms): 1 s on one shared H100.", "HSE06 single points in our DFT code, from r²SCAN+rVV10's states (72 atoms): 46 s on one H100."]}